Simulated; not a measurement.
{"formula": "ZnSeO3", "space_group": "Pbca", "property": "relaxed structure and ground state", "method": {"name": "RPBE", "program": "dft", "in_general": "The crystal is relaxed with density functional theory in a plane-wave PAW code, using RPBE, a GGA functional, with spin. DFT starts from a learned potential's guess (PET-MAD or PET-OMat) where that lies near the starting structure, and from the starting structure too where the guess goes far. A few collinear magnetic orders are tried wherever a moment survives, and the relaxation keeps the starting symmetry unless such an order lowers it. All this is at 0 K, for perfectly ordered crystals, without zero-point energy, spin–orbit coupling, a Hubbard U or long-range dispersion forces."}, "values": {"volume_Å3_per_atom": 17.71, "density_g_per_cm3": 3.61, "formation_energy_eV_per_atom": -0.954, "band_gap_eV": 3.99, "least_direct_gap_eV": 3.99, "magnetic_order": "none"}, "structure": {"cell": {"a": 7.66, "b": 11.609, "c": 7.966}, "sites": [["Zn", "8c", 0.0964, 0.1003, 0.0941], ["Se", "8c", 0.1493, 0.1352, 0.5167], ["O", "8c", -0.0492, 0.5916, 0.1646], ["O", "8c", 0.1474, 0.5626, 0.5081], ["O", "8c", 0.2164, 0.2255, 0.9748]], "relaxed_in": "RPBE", "starting_structure": "a measured one from the Crystallography Open Database", "before_relaxation": {"space_group": "Pbca", "cell": {"a": 6.225, "b": 11.976, "c": 7.188}, "sites": [["Zn", "8c", 0.1352, 0.0957, 0.1074], ["Se", "8c", 0.1118, 0.1425, 0.5445], ["O", "8c", 0.0154, 0.5932, 0.1518], ["O", "8c", 0.1602, 0.5655, 0.5311], ["O", "8c", 0.202, 0.234, 0.9657]]}}, "measured": ["Measured at an unlisted temperature: a = 6.225 Å, b = 11.976 Å and c = 7.188 Å (Bensch and Günter, Zeitschrift für Kristallographie 174, 291, 1986; COD 9017370). The relaxed volume is 32.2% larger. In the measured cell, the relaxed fractional coordinates put the farthest atom 0.41 Å from its measured place. One Se atom's 3 nearest O in the measured crystal lie at a mean of 1.70 Å, and in the relaxed one the same atoms lie at a mean of 1.74 Å. Either the calculation or the measurement may be at fault, since published coordinates are often much less sure than the cell."], "notes_on_the_results": {"notes": ["Relaxed ZnSeO₃: space group Pbca, 40 atoms in the primitive cell, 17.71 Å³ per atom, 3.61 g/cm³", "Neighbours: Zn has 4 O at 1.96 to 2.08 Å [ZnO₄, with angles of 81 to 127°]. Se has 3 O (1 at 1.71, 1 at 1.73 and 1 at 1.77 Å) [SeO₃ trigonal pyramid]. O1 has 1 Se at 1.71 Å and 1 Zn at 1.96 Å (Se–O–Zn 137°). O2 has 1 Se at 1.77 Å and 2 Zn at 2.05 and 2.08 Å. O3 has 1 Se at 1.73 Å and 1 Zn at 1.97 Å (Se–O–Zn 117°). The shortest Zn–Zn distance is 3.14 Å.", "DFT ends in this structure from a learned potential's guess, which lay near the starting structure.", "Formation energy: −0.954 eV per atom, from hcp Zn (space group P6_3/mmc), trigonal Se (space group P3_121) and O₂ molecules.", "Magnetism: no moments survive from a start with parallel spins.", "Band gap (RPBE): 3.99 eV, direct, at a point near k = (0.18, 0, 0.34). Here k is in the reciprocal axes of the conventional cell."]}, "run_times": {"this_calculation": ["The learned potential PET-MAD, first guess at the structure, which DFT may not use (40 atoms): 11 s on 4 vCPUs (Intel Xeon).", "RPBE single point (40 atoms, 18 k-points, spin-polarised): 59 s on 4 vCPUs (Intel Xeon).", "RPBE single point (40 atoms, 72 k-points): 18 s on 16 vCPUs (AMD EPYC).", "RPBE relaxation, 2 runs (40 atoms, 18 k-points): 7 s (2 steps) and 31 s (13 steps) on 16 vCPUs (AMD EPYC).", "RPBE single point with band energies, 4 runs (40 atoms, 18 k-points): from 9 s (bands at 11 k-points) to 23 s (bands at 21 k-points) on 16 vCPUs (AMD EPYC), summing to 69 s.", "Together these used 38 vCPU-minutes."]}}